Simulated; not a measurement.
{"formula": "MgWO4", "space_group": "P2/c", "property": "dielectric response", "method": {"name": "r²SCAN perturbation theory, at 0 K", "program": "dft", "known_error": "In our tests against measurements, in r²SCAN, electronic permittivities under 5, in transition metals' compounds, were typically 10% off (4 crystals), and static ones under 20 were 4% off (85, mostly measured at room temperature)."}, "notes": ["The indices and the reflectance, at normal incidence, hold well below the gap and above the vibrations, and the polarisability is by Clausius and Mossotti's relation. A single permittivity is a mean over directions, and the single index and the reflectance follow from the mean electronic permittivity. The principal indices are listed lowest first, and the birefringence is their spread.", "Tensors have x along a and y in the plane of a and b, and a Born tensor is that of the atom at its site's listed position, with a row for each direction of the field. An element's sites are numbered in the structure's order.", "The listed frequencies are harmonic, at Γ and transverse, with each degenerate set given once. Stability away from Γ wasn't calculated.", "The values leave out spin–orbit coupling.", "The remaining notes are on the crystal's structure and ground state.", "A crystal with this formula and space group has been made, but this one began from another, predicted structure, and needn't have the same arrangement of atoms.", "In a wide-gap oxide of Ti, V, Nb, Ta, Mo or W, the gap in r²SCAN is typically 0 to 15% below the measured edge of absorption, by our tests."], "caution": "Some of these results are doubtful; see the notes after them.", "values": {"static_permittivity": 10.5, "electronic_permittivity": 3.84, "ionic_permittivity": 6.65, "refractive_index": 1.96, "principal_refractive_indices": [1.878, 1.927, 2.073], "birefringence": 0.195, "reflectance_below_the_gap": 0.105, "electronic_polarisability_Å3_per_formula_unit": 8.49, "static_permittivity_tensor": [[9.75, 0, -2.15], [0, 9.16, 0], [-2.15, 0, 12.6]], "electronic_permittivity_tensor": [[3.68, 0, -0.31], [0, 3.71, 0], [-0.31, 0, 4.14]], "born_charges_e": [{"site": "Mg", "mean": 2.58, "tensor": [[2.77, 0, 0.64], [0, 2.73, 0], [0.47, 0, 2.24]]}, {"site": "W", "mean": 5.64, "tensor": [[5.23, 0, -1.02], [0, 5.33, 0], [-1.28, 0, 6.36]]}, {"site": "O1", "mean": -1.96, "tensor": [[-2.31, -1.18, -0.45], [-1.38, -2.26, -0.55], [-0.31, -0.34, -1.31]]}, {"site": "O2", "mean": -2.15, "tensor": [[-1.7, -1.01, 0.64], [-0.85, -1.77, 0.47], [0.72, 0.92, -3.0]]}], "infrared_active_frequencies_cm-1": [123, 221, 304, 311, 330, 359, 380, 387, 411, 469, 523, 555, 657, 771, 886], "permittivity_that_each_adds": [0.14, 0.2, 0.86, 1.09, 0.0, 1.19, 0.76, 0.26, 0.02, 0.59, 0.04, 0.55, 0.59, 0.32, 0.05], "other_optical_frequencies_cm-1": [95, 126, 159, 196, 218, 235, 301, 325, 329, 339, 380, 400, 554, 622, 710, 724, 813, 919], "highest_polar_longitudinal_frequency_cm-1": 929}, "measured": ["Measured: highest zone-centre phonon 916.8 cm⁻¹ (wolframite, highest Raman-active mode (Ag); infrared modes not listed, Raman spectroscopy).", "Measured: highest zone-centre phonon 916.8 cm⁻¹ (wolframite, 298 K, highest Raman-active mode, Ag; infrared modes not listed, Raman spectroscopy).", "Measured: refractive index 2.167 (at 1064 nm, greatest principal value, prisms).", "Measured: refractive index 2.016 (at 1064 nm, middle principal value, prisms).", "Measured: refractive index 2.0478 (at 633 nm, middle principal value, prism coupler).", "Measured: static permittivity 18 (298 K, eps11 component, 5-500 kHz).", "Measured: static permittivity 18 (298 K, eps22 component, 5-500 kHz)."], "structure": {"cell": {"a": 5.428, "b": 5.452, "c": 5.526, "beta": 116.69}, "sites": [["Mg", "2e", 0, 0.1315, 0.25], ["W", "2f", 0.5, 0.6497, 0.25], ["O", "4g", 0.222, 0.1359, 0.6739], ["O", "4g", 0.3104, 0.3854, 0.349]], "relaxed_in": "r²SCAN", "starting_structure": "a calculated one from the Alexandria database"}, "ground_state": {"method": "r²SCAN", "program": "dft", "energy_above_hull_meV_per_atom": 51, "magnetic_order": "none"}, "notes_on_the_results": {"notes": ["The k-mesh may be coarse for the vibrations. It wasn't refined further, since a small error in their forces would change the static permittivity by under 4%.", "Of the 6.65 that the ions add to the mean permittivity, 1.19 comes from the vibration at 359 cm⁻¹ (kinetic energy 85% Mg and 10% O), 1.09 from that at 311 cm⁻¹ (84% O) and 0.86 from that at 304 cm⁻¹ (61% O and 39% Mg). The lowest vibration that adds 0.1 or more is at 123 cm⁻¹ (95% O), and adds 0.14. The polar vibrations' mean frequency, weighted by what each adds and taken over inverse squares, is 342 cm⁻¹.", "The lowest optical vibration's kinetic energy is 72% W and 25% O, and the highest one's 97% O.", "The structure's symmetry forbids piezoelectricity.", "The remaining notes are on the crystal's structure and ground state.", "The crystal lies 51 meV per atom above another structure of this formula, a measured one (COD 9013903) in space group P2/c too but 10% smaller in volume."]}, "run_times": {"this_property": ["r²SCAN DFPT Γ-point phonons, permittivity and Born charges with their ground state (12 atoms, 72 k-points, further k-points of its own for the field's response): 21 s on 16 vCPUs (AMD EPYC)."]}}